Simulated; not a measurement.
{"formula": "K2CeAcSe4", "space_group": "P2/m", "property": "magnetic ground state among collinear orders", "method": {"name": "r²SCAN+rVV10", "program": "dft", "known_error": "On compounds of Ce, Yb and the actinides in our tests, it told rightly whether a magnet has a net moment or is an antiferromagnet in 29 of 41, and gave moments to 30 of 43 that have no magnetic order."}, "notes": ["The moments are spins alone, and a site's is that within a sphere whose radius is about 0.4 of its atom's shortest bond.", "The values with spin–orbit coupling rest on a further run, with no atom moved and the spins started along c. All the others leave it out. A small change in Ce's spin doesn't show that the coupling matters little.", "r²SCAN leaves the 4f electron of trivalent Ce at the Fermi level, which can make an insulator a metal. A partly filled 4f shell has several states in r²SCAN, and a calculation can end in one that is up to 0.1 eV per atom above the lowest.", "The moment on Ce is the spin alone, without the orbital moment, which opposes the spin and is usually larger."], "caution": "Some of these results are doubtful; see the notes after them.", "structure": {"cell": {"a": 7.731, "b": 4.46, "c": 7.982, "beta": 108.89}, "sites": [["K", "1a", 0, 0, 0], ["K", "1e", 0.5, 0.5, 0], ["Ce", "1f", 0, 0.5, 0.5], ["Ac", "1g", 0.5, 0, 0.5], ["Se", "2m", 0.2301, 0, 0.7154], ["Se", "2n", 0.2504, 0.5, 0.2796]], "relaxed_in": "r²SCAN+rVV10", "starting_structure": "a calculated one from the Alexandria database"}, "values": {"magnetic_order": "antiferromagnetic", "kind_of_order_is_decided_in_this_method": false, "net_moment_μB_per_formula_unit": 0.0, "site_moments_μB": {"Ce": [1.02, -1.02]}, "with_spin_orbit": {"sizes_of_spin_moments_μB": {"Ce": 1.01}}, "without_it_on_the_same_k_points": {"sizes_of_spin_moments_μB": {"Ce": 1.02}}, "list_of_orders": [{"order": "the ground state's order (spins opposed in all of the Ce–Ce pairs at 4.46 Å, none at 7.73 Å and none at 7.98 Å)", "energy_meV_per_magnetic_atom": -0.4}, {"order": "spins opposed in all of the Ce–Ce pairs at 4.46 Å, none at 7.73 Å and all at 7.98 Å", "energy_meV_per_magnetic_atom": -0.3}, {"order": "spins opposed in all of the Ce–Ce pairs at 4.46 Å, all at 7.73 Å and none at 7.98 Å", "energy_meV_per_magnetic_atom": -0.2}, {"order": "spins opposed in all of the Ce–Ce pairs at 4.46 Å, all at 7.73 Å and all at 7.98 Å", "energy_meV_per_magnetic_atom": -0.2}, {"order": "parallel spins", "energy_meV_per_magnetic_atom": 0}]}, "ground_state": {"method": "r²SCAN+rVV10", "program": "dft", "energy_above_hull_meV_per_atom": 6}, "notes_on_the_results": {"notes": ["By their coarse meshes of k-points, the list's energies can be several meV off.", "The lowest orders that were compared lie within 1 meV per magnetic atom of each other, so in this method the crystal would order only below about 10 K, if at all, unless other pairs of spins couple more strongly.", "The magnetic order is undecided, since the lowest states are too close to rank with confidence. One of them has a net moment of 1.0 μB per formula unit, and the values are for another. Spins are opposed in all of the Ce–Ce pairs at 4.46 Å. The spins form alternating (010) layers, 4.5 Å apart.", "This is the lowest state found from nine collinear starts. The list's distances and energies, per Ce, are from rougher runs with fewer k-points, on the structure relaxed from parallel spins. With the full k-points, and relaxed only where that promised a gain, this state lies 0.4 meV per Ce below parallel spins. Relaxing this order promised next to no gain, so its structure is the one to which the parallel start relaxed. The gap depends on the order: in r²SCAN+rVV10 and on the same k-points, another state, with a net moment of 1.0 μB per formula unit, has a gap that is 0.08 eV narrower. The list leaves out further states, from 0.0 up.", "Beside the open 4f shell of trivalent Ce, the gap in r²SCAN+rVV10 usually opens at the 4f levels, and one of this size was typically a third of HSE06's in our tests."]}}